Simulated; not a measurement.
{"formula": "AuScSnS3", "space_group": "Cmcm", "property": "Mössbauer parameters", "of": {"nucleus": "119Sn"}, "method": {"name": "r²SCAN", "program": "dft", "known_error": "In our tests its isomer shifts missed 27 measured ones by 0.12 mm/s on average, and its splittings were typically a quarter off, and too large for tin(II)."}, "notes": ["The parameters are for atoms at rest. Velocities are for the γ ray of 23.87 keV. The splitting has the sign of eQVzz, for the excited level's tabulated quadrupole moment Q of −132 mb (Stone, IAEA, INDC(NDS)-0833, 2021).", "The isomer shift is against CaSnO₃ or SnO₂, from the density at the nucleus by a straight line that is fitted to the measured shifts of 27 sites. How well it ranks similar crystals hasn't been tested.", "Spin–orbit coupling is left out, which can move the gradients at and beside Au and Sn. In our tests it moved some heavy elements' by next to nothing, and Bi's in Bi₂Se₃ by over half."], "values": {"sites": {"Sn": {"isomer_shift_mm_per_s": 3.22, "quadrupole_splitting_mm_per_s": -1.07, "Vzz_1e21_V_per_m2": 11.9, "asymmetry": 0.73, "Vzz_axis": "along c"}}}, "structure": {"cell": {"a": 3.824, "b": 14.033, "c": 10.025}, "sites": [["Au", "4c", 0, 0.3421, 0.25], ["Sc", "4a", 0, 0, 0], ["Sn", "4c", 0, 0.6839, 0.25], ["S", "4c", 0, 0.0511, 0.25], ["S", "8f", 0, 0.3751, 0.0216]], "relaxed_in": "r²SCAN", "starting_structure": "a calculated one from the Open Quantum Materials Database"}, "ground_state": {"method": "r²SCAN", "program": "dft", "energy_above_hull_meV_per_atom": 39, "magnetic_order": "none"}, "notes_on_the_results": {"notes": ["By Löwdin's projections, Sn's valence shell holds 1.79 s and 1.79 p electrons, of which the p orbital along the axis of Vzz holds 0.51 electrons, and the two across it 0.64 each on average. These counts move charge from anions to cations, so they compare only between sites with like neighbours, and to about 0.03 electron. In our tests an imbalance of under 0.2 electron followed the gradient poorly. In a few test crystals an s electron was worth about +3.6 mm/s of shift, and a p electron −0.4.", "The remaining notes are on the crystal's structure and ground state.", "The crystal's relaxation began in space group Pnma with 24 atoms in the primitive cell, and ended within 0.03 Å of the higher symmetry of space group Cmcm.", "At its size, the gap in r²SCAN is typically 20 to 40% too narrow, by our tests, and can be under half the real one."]}, "run_times": {"this_property": ["r²SCAN single point with electric field gradients (12 atoms, 144 k-points): 34 s on 4 vCPUs (Intel Xeon).", "r²SCAN single point (12 atoms, 144 k-points): 36 s on 4 vCPUs (Intel Xeon).", "Together these used 4.7 vCPU-minutes."]}}